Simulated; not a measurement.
{"formula": "YMgGaGe2", "space_group": "P3m1", "property": "relaxed structure and formation energy", "method": {"name": "r²SCAN", "program": "dft", "known_error": "On alloys and other crystals with few anions or none in our tests, it missed measured formation enthalpies by 0.05 eV per atom and volumes by 1.5% on average. Its competing phases and elements may have used any of our builds. Put on one zero, their energies agreed within 0.13 meV per atom in nine of ten, but about one magnetic run in fifty ended in another state."}, "notes": ["A learned potential took the relaxation's first steps, and DFT finished it. No distortion of lower symmetry was looked for, except any that an order of spins or orbitals brings, so the crystal may be unstable against one.", "The hull is built from a list of measured and predicted phases of these elements, in the same method. Most of those were relaxed by a learned potential and then loosely by DFT, which in a few left the potential's cell as it was.", "In our tests the cohesive energies of 22 transition metals missed by 0.4 eV per atom on average, and a compound carries its elements' errors in proportion.", "The states at the Fermi level are averaged over about 0.1 eV.", "A label such as Ge1 counts that element's sites, in the structure's order.", "Our list of phases has no other structure of this formula, so none was compared."], "values": {"formation_energy_eV_per_atom": -0.544, "energy_above_hull_meV_per_atom": 3, "cohesive_energy_eV_per_atom": 3.83, "band_gap_eV": 0.0, "states_at_fermi_level_per_eV_per_atom": 0.12, "unenhanced_sommerfeld_coefficient_mJ_per_K2_per_mol_of_atoms": 0.28, "density_g_per_cm3": 5.02, "volume_Å3_per_atom": 21.71, "magnetic_order": "none", "dimensions_of_bonding": 3, "is_polar": true, "nearest_neighbours_Å": {"Mg–Ge": 2.6, "Ga–Ge": 2.62, "Y–Ge": 2.95}, "neighbours": {"Y": "6 Ge (3 at 2.95 and 3 at 3.00 Å) and 3 Mg at 3.49 Å", "Mg": "4 Ge (3 at 2.60 and 1 at 2.72 Å), 3 Ga at 3.05 Å and 3 Y at 3.49 Å", "Ga": "4 Ge (3 at 2.62 and 1 at 2.65 Å) and 3 Mg at 3.05 Å", "Ge1": "3 Ga at 2.62 Å, 1 Mg at 2.72 Å and 3 Y at 3.00 Å", "Ge2": "3 Mg at 2.60 Å, 1 Ga at 2.65 Å and 3 Y at 2.95 Å"}, "shortest_distances_of_other_pairs_Å": {"Y–Ga": 3.6}, "lowest_mixture_of_other_formulas": [{"formula": "Mg2Ge", "space_group": "Fm-3m", "share_of_atoms": 0.3, "formation_energy_eV_per_atom": -0.351, "structure_is_from": "the Materials Project"}, {"formula": "Y2Ga3Ge", "space_group": "Pmm2", "share_of_atoms": 0.3, "formation_energy_eV_per_atom": -0.758, "structure_is_from": "Alexandria"}, {"formula": "Y4Ga2Ge5", "space_group": "P2/m", "share_of_atoms": 0.275, "formation_energy_eV_per_atom": -0.778, "structure_is_from": "Alexandria"}, {"formula": "Ge", "share_of_atoms": 0.125}], "energy_above_that_mixture_meV_per_atom": 3}, "structure": {"cell": {"a": 4.259, "c": 6.911}, "sites": [["Y", "1a", 0, 0, 0], ["Mg", "1b", "1/3", "2/3", 0.359], ["Ga", "1c", "2/3", "1/3", 0.6199], ["Ge", "1b", "1/3", "2/3", 0.7521], ["Ge", "1c", "2/3", "1/3", 0.2367]], "relaxed_in": "r²SCAN", "before_relaxation": {"source": "a guess, made by putting other elements into another crystal's structure, and relaxing or resizing it with learned potentials", "space_group": "P3m1", "cell": {"a": 4.262, "c": 6.908}, "sites": [["Y", "1a", 0, 0, 0], ["Mg", "1b", "1/3", "2/3", 0.3622], ["Ga", "1c", "2/3", "1/3", 0.6219], ["Ge", "1b", "1/3", "2/3", 0.7549], ["Ge", "1c", "2/3", "1/3", 0.2387]]}}, "notes_on_the_results": {"notes": ["The formation energy is relative to hcp Y (ferromagnetic in r²SCAN, unlike the real metal; the moments lower that metal by about 40 meV per Y atom), hcp Mg, α-Ga and diamond Ge.", "The relaxed crystal is itself among the listed phases, one built by analogy with a form of YMgAlGe₂.", "No moments survive from a start with parallel spins.", "It has no gap, as the valence and conduction bands overlap, by at least 0.40 eV."]}, "run_times": {"relaxation_and_ground_state": ["The learned potential PET-MAD, first guess at the structure, which DFT may not use (5 atoms): 11 s on 4 vCPUs (AMD EPYC).", "r²SCAN single point, 4 runs (5 atoms): from 6 s (320 k-points, light settings) to 17 s (972 k-points) on 4 vCPUs (AMD EPYC), summing to 42 s.", "r²SCAN relaxation (5 atoms, 450 k-points, 5 steps): 15 s on 4 vCPUs (AMD EPYC).", "r²SCAN single point with band energies, 2 runs (5 atoms, 450 k-points): 11 s (bands at 57 k-points) and 20 s (bands at 231 k-points) on 4 vCPUs (AMD EPYC).", "r²SCAN single point with band energies (5 atoms, 450 k-points, bands at 824 k-points): 19 s on 16 vCPUs (AMD EPYC).", "Together these used 12 vCPU-minutes."]}}